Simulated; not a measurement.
{"formula": "Ca11Bi10", "space_group": "I4/mmm", "property": "surface energy and work function", "of": {"face": "(0 0 1)", "terminations": ["4 Bi, with Ca at 0.15 Å and 4 Ca at 1.23 Å beneath it as cut", "Bi, with 4 Ca at 1.10 Å beneath it as cut"]}, "method": {"name": "r²SCAN+rVV10 on a slab", "program": "dft", "known_error": "In our r²SCAN tests, work functions were 0.2 eV too low on average and up to 0.7 (37 faces of 16 crystals), and five elements' mean surface energies within 21% of measurement; compounds' are untested."}, "notes": ["The surface stress is rough: in our test on one face of a metal, it went from 0.8 to 1.9 N/m with the mesh and the thickness.", "The cut isn't flat, but goes round some atoms.", "The cut breaks 19.4 Ca–Bi (3.24 to 3.66 Å), 16.1 Ca–Ca (3.81 to 4.05 Å) and 2.7 Bi–Bi (3.14 Å) bonds per nm², for the two new faces together.", "The slab's two sides differ, so its energy and stress are their means, and any pair of numbers is in the order of the terminations.", "The slab is bare and stoichiometric. A learned potential (PET-OMat) chose its cut and starting positions, from which r²SCAN+rVV10 relaxed it, with its middle held. A reconstruction may have been missed, and no other thickness was tried.", "The values leave out spin–orbit coupling."], "values": {"mean_surface_energy_J_per_m2": 0.73, "work_function_eV": [3.66, 3.54], "mean_tensile_surface_stress_averaged_over_directions_N_per_m": 0.1, "outer_atoms_move_out_from_slab_middle_A": [{"Bi": -0.08}, {"Bi": -0.47}]}, "structure": {"cell": {"a": 12.224, "c": 17.661}, "sites": [["Ca", "4e", 0, 0, 0.3354], ["Ca", "8h", 0.1618, 0.1618, 0], ["Ca", "16n", 0, 0.251, 0.1902], ["Ca", "16n", 0, 0.3414, 0.3968], ["Bi", "4d", 0, 0.5, 0.25], ["Bi", "4e", 0, 0, 0.1282], ["Bi", "8h", 0.3699, 0.3699, 0], ["Bi", "8i", 0.3473, 0, 0], ["Bi", "16m", 0.2046, 0.2046, 0.3269]], "relaxed_in": "r²SCAN+rVV10", "starting_structure": "a calculated one from the Materials Project", "slab": {"atoms": 84, "thickness_A": 17.7, "surface_cell": {"a": 12.22, "b": 12.22, "gamma": 90.0}}}, "ground_state": {"method": "r²SCAN+rVV10", "program": "dft", "energy_above_hull_meV_per_atom": 0, "magnetic_order": "none"}, "notes_on_the_results": {"notes": ["Another cut of this face gives 0.74 J/m², as the mean of its two sides.", "Another cut of this face gives 0.8 J/m².", "The remaining notes are on the crystal's structure and ground state.", "Spin–orbit coupling takes the ground state's density of states at the Fermi level from 0.26 to 0.18 per eV per atom."]}, "run_times": {"this_property": ["The learned potential PET-OMat, first guess at the structure, which DFT may not use (42 atoms): 10 s on 4 vCPUs (AMD EPYC).", "The learned potential PET-OMat, screening and relaxations of candidate slabs, 4 runs: from 1.7 min (at most 112 atoms, 1 face) to 8.3 min (at most 161 atoms, 5 faces) on 16 vCPUs (AMD EPYC), summing to 18 min.", "r²SCAN+rVV10 relaxation in a fixed cell, 8 runs (84 atoms, 9 k-points, cell with vacuum): from 80 s (7 steps) to 4.8 min (6 steps) on 16 vCPUs (AMD EPYC), summing to 22 min.", "r²SCAN+rVV10 single point, 11 runs: from 97 s (42 atoms, 200 k-points) to 6.0 min (84 atoms, 25 k-points, cell with vacuum) on 16 vCPUs (AMD EPYC), summing to 32 min.", "Together these used 19 vCPU-hours.", "These runs were for 8 cuts of its faces together."]}}